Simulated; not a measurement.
{"formula": "NbCuSn", "space_group": "Pnma", "property": "orbital make-up of the electronic states", "method": {"name": "r²SCAN, with Löwdin's projections of the states", "program": "our DFT code", "known_error": "In our tests on 61 crystals, our DFT code and VASP agreed within 0.05 eV on a centre and 1 point on a share nine times in ten, but another choice of orbitals often changes a share by 10 to 60% of itself, and typically moves a centre by 0.1 eV, or by 0.3 for an early metal's d and 0.7 for a metal's p."}, "notes": ["Our DFT code projects the states on free atoms' orbitals, made orthogonal by Löwdin's method, and our own script averages over energy, so counts and shares are approximate.", "A shell's centre is the mean energy of the middle 80% of its filled states, over all its element's atoms, and its marks are the means around their 10% and 90% points. Its count includes its share of the bonds, so a formally empty shell has one too.", "Energies are from the Fermi level, and states are counted down to −12 eV, or −17 for Nb 4d, Sn 5s and Sn 5p. A shell may have gaps between its marks, so its centre is a mean and needn't be a level. Weight in a distant band can pull a mark far out, and the centre too.", "Densities of states are of both spins, and are converged to about 5%, except beside narrow peaks and in dips. Those at the Fermi level are averaged over about 0.1 eV, so beside a steep edge they take in its tail.", "The rest of the states lies in shells that aren't named, such as most elements' outer s, or in no orbital, as between the atoms. Most metals' empty p shells aren't projected on, so their neighbours' counts and shares take in part of that weight.", "These states are calculated without spin–orbit coupling, which would split Sn 5p."], "structure": {"cell": {"a": 6.638, "b": 3.915, "c": 7.89}, "sites": [["Nb", "4c", 0.0039, 0.25, 0.1641], ["Cu", "4c", 0.2887, 0.25, 0.8914], ["Sn", "4c", 0.1805, 0.25, 0.5896]], "relaxed_in": "r²SCAN", "starting_structure": "a calculated one from the Alexandria database"}, "values": {"filled_shells": {"Nb 4d": {"electrons_per_atom": 4.5, "centre_eV": -2.22, "lower_mark_eV": -5.6, "upper_mark_eV": -0.6}, "Cu 3d": {"electrons_per_atom": 9.7, "centre_eV": -3.93, "lower_mark_eV": -4.8, "upper_mark_eV": -2.7}, "Sn 5s": {"electrons_per_atom": 1.3, "centre_eV": -8.62, "lower_mark_eV": -10.5, "upper_mark_eV": -3.8}, "Sn 5p": {"electrons_per_atom": 3.0, "centre_eV": -3.82, "lower_mark_eV": -6.6, "upper_mark_eV": -1.5}}, "states_at_the_fermi_level_per_eV_per_atom": 0.11, "mean_states_per_eV_per_atom_in_ranges_from_the_fermi_level": {"−1.5 to 0 eV": 0.58, "−0.3 to 0 eV": 0.21, "0 to 0.3 eV": 0.24, "0 to 1.5 eV": 0.68}, "shares_at_the_fermi_level_percent": {"Nb 4d": 76, "Sn 5p": 10, "Cu 3d": 8, "Sn 5s": 1, "the rest": 5}, "states_at_the_fermi_level_per_eV_per_atom_of_its_element": {"Nb 4d": 0.25, "Cu 3d": 0.025, "Sn 5s": 0.004, "Sn 5p": 0.033}}, "ground_state": {"method": "r²SCAN", "program": "our DFT code", "energy_above_hull_meV_per_atom": 60, "magnetic_order": "none"}, "notes_on_the_results": {"notes": ["Within 1.5 eV of the Fermi level the density of states, per eV and atom and averaged over about 0.1 eV, is highest (1.05) at +1.25 eV. Within 1.5 eV of the Fermi level it is lowest (0.088) at −0.05 eV."]}, "run_times": {"this_property": ["Our DFT code, r²SCAN single point with density of states (12 atoms, 270 k-points, 1,530-point k-mesh for the density of states): 63 s on 16 vCPUs (Intel Xeon)."]}}